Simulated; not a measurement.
{"series": "exchange with a surface group, as the crystal changes (reaction: SiH₂Cl₂(g) + NH₂* → NH(SiH₂Cl)* + HCl(g); face: (0001); cover of the other sites: H; other atom's group: H)", "what_changes": "the crystal", "about": "These values are gathered from the members' own records, and the series may have further members that aren't given here. A pair of members is compared in the methods that have both. The methods disagree on it if two put it in opposite orders, each by more than any stated margin, and it's otherwise too close to tell if one is within that margin. Signs are counted likewise. A percentage is null where the mean size is within the margin. Agreement between methods doesn't show that they're right.", "quantities": [{"quantity": "the adsorption energy, in eV", "methods_and_checks": ["Plane-wave PAW DFT on slabs in the DFT code, with no zero-point terms. A learned potential proposed the structures, r²SCAN+rVV10 converged them, and any other method is a single point on those. This sort of step hasn't been checked against measurements. Where 17 of our saddles' energies from the gas were set against experiments, mostly for small molecules on silicon and metals, r²SCAN+rVV10 was off by 0.38 eV on average (70% of their mean size), and too low in 16. On the same structures the error was 0.30 eV (55%) in rev-vdW-DF2, 0.28 eV (51%) in RPBE. RPBE has no dispersion term, so can put a state that dispersion binds, as it does a large adsorbed molecule, far too high. The methods' agreement is therefore also counted without it."], "members": [{"member": "GaN, at a surface Ga atom, with one top atom in four uncovered", "note": "Its own record lists a doubt. In its adsorbed state a bond of the surface's own has already changed. Its path starts with one bond already parted, for which no saddle was located. Its barrier is out of a deeper well, in which a ligand has passed to the surface.", "r²SCAN+rVV10": -0.67, "HSE06-D3(BJ)": -0.84, "rev-vdW-DF2": -0.55, "RPBE": 0.18, "ωB97M-V": -0.62}, {"member": "InN, at a surface In atom, with one top atom in four uncovered", "note": "Its own record lists a doubt. Its barrier is out of a deeper well, in which a ligand has passed to the surface.", "r²SCAN+rVV10": -0.68, "HSE06-D3(BJ)": -0.81, "rev-vdW-DF2": -0.55, "RPBE": 0.17, "ωB97M-V": -0.77}], "agreement": {"margin": 0.03, "all methods but RPBE": {"on_each_member's_sign": {"agree": 2, "disagree": 0}, "on_each_pair's_order": {"agree": 0, "disagree": 0, "too_close_to_tell": 1}}, "all methods": {"on_each_member's_sign": {"agree": 0, "disagree": 2}, "on_each_pair's_order": {"agree": 0, "disagree": 0, "too_close_to_tell": 1}}, "HSE06-D3(BJ) against r²SCAN+rVV10": {"on_each_member's_sign": {"agree": 2, "disagree": 0}, "on_each_pair's_order": {"agree": 0, "disagree": 0, "too_close_to_tell": 1}, "mean_difference": -0.15, "mean_absolute_difference_as_percent_of_the_mean_size": 22.2, "mean_absolute_difference_in_changes_between_members_as_percent_of_their_mean_size": null}, "rev-vdW-DF2 against r²SCAN+rVV10": {"on_each_member's_sign": {"agree": 2, "disagree": 0}, "on_each_pair's_order": {"agree": 0, "disagree": 0, "too_close_to_tell": 1}, "mean_difference": 0.125, "mean_absolute_difference_as_percent_of_the_mean_size": 18.5, "mean_absolute_difference_in_changes_between_members_as_percent_of_their_mean_size": null}, "ωB97M-V against r²SCAN+rVV10": {"on_each_member's_sign": {"agree": 2, "disagree": 0}, "on_each_pair's_order": {"agree": 0, "disagree": 0, "too_close_to_tell": 1}, "mean_difference": -0.02, "mean_absolute_difference_as_percent_of_the_mean_size": 10.4, "mean_absolute_difference_in_changes_between_members_as_percent_of_their_mean_size": null}, "RPBE against r²SCAN+rVV10": {"on_each_member's_sign": {"agree": 0, "disagree": 2}, "on_each_pair's_order": {"agree": 0, "disagree": 0, "too_close_to_tell": 1}, "mean_difference": 0.85, "mean_absolute_difference_as_percent_of_the_mean_size": 125.9, "mean_absolute_difference_in_changes_between_members_as_percent_of_their_mean_size": null}}}, {"quantity": "the reaction energy, in eV", "methods_and_checks": ["Plane-wave PAW DFT on slabs in the DFT code, with no zero-point terms. A learned potential proposed the structures, r²SCAN+rVV10 converged them, and any other method is a single point on those. This sort of step hasn't been checked against measurements. Where 17 of our saddles' energies from the gas were set against experiments, mostly for small molecules on silicon and metals, r²SCAN+rVV10 was off by 0.38 eV on average (70% of their mean size), and too low in 16. On the same structures the error was 0.30 eV (55%) in rev-vdW-DF2, 0.28 eV (51%) in RPBE. RPBE has no dispersion term, so can put a state that dispersion binds, as it does a large adsorbed molecule, far too high. The methods' agreement is therefore also counted without it."], "members": [{"member": "GaN, at a surface Ga atom, with one top atom in four uncovered", "note": "Its own record lists a doubt. Its barrier is out of a deeper well, in which a ligand has passed to the surface.", "r²SCAN+rVV10": -0.22, "HSE06-D3(BJ)": -0.36, "rev-vdW-DF2": -0.11, "RPBE": 0.45, "ωB97M-V": -0.34}, {"member": "InN, at a surface In atom, with one top atom in four uncovered", "note": "Its own record lists a doubt. Its barrier is out of a deeper well, in which a ligand has passed to the surface.", "r²SCAN+rVV10": 0.03, "HSE06-D3(BJ)": -0.15, "rev-vdW-DF2": 0.08, "RPBE": 0.53, "ωB97M-V": -0.12}], "agreement": {"margin": 0.03, "all methods but RPBE": {"on_each_member's_sign": {"agree": 1, "disagree": 1}, "on_each_pair's_order": {"agree": 1, "disagree": 0}}, "all methods": {"on_each_member's_sign": {"agree": 0, "disagree": 2}, "on_each_pair's_order": {"agree": 1, "disagree": 0}}, "HSE06-D3(BJ) against r²SCAN+rVV10": {"on_each_member's_sign": {"agree": 1, "disagree": 0, "too_close_to_tell": 1}, "on_each_pair's_order": {"agree": 1, "disagree": 0}, "mean_difference": -0.16, "mean_absolute_difference_as_percent_of_the_mean_size": 128.0, "mean_absolute_difference_in_changes_between_members_as_percent_of_their_mean_size": 16.0}, "rev-vdW-DF2 against r²SCAN+rVV10": {"on_each_member's_sign": {"agree": 1, "disagree": 0, "too_close_to_tell": 1}, "on_each_pair's_order": {"agree": 1, "disagree": 0}, "mean_difference": 0.08, "mean_absolute_difference_as_percent_of_the_mean_size": 64.0, "mean_absolute_difference_in_changes_between_members_as_percent_of_their_mean_size": 24.0}, "ωB97M-V against r²SCAN+rVV10": {"on_each_member's_sign": {"agree": 1, "disagree": 0, "too_close_to_tell": 1}, "on_each_pair's_order": {"agree": 1, "disagree": 0}, "mean_difference": -0.135, "mean_absolute_difference_as_percent_of_the_mean_size": 108.0, "mean_absolute_difference_in_changes_between_members_as_percent_of_their_mean_size": 12.0}, "RPBE against r²SCAN+rVV10": {"on_each_member's_sign": {"agree": 0, "disagree": 1, "too_close_to_tell": 1}, "on_each_pair's_order": {"agree": 1, "disagree": 0}, "mean_difference": 0.585, "mean_absolute_difference_as_percent_of_the_mean_size": 468.0, "mean_absolute_difference_in_changes_between_members_as_percent_of_their_mean_size": 68.0}}}]}